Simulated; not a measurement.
{"formula": "Li6Ru2O7", "space_group": "P-1", "property": "magnetic ordering temperature, exchange couplings and magnons", "method": {"name": "r²SCAN fit to collinear orders' energies, with a classical Monte Carlo", "program": "The DFT code and UppASD 6.0.2", "known_error": "On insulators in our tests, it came within a quarter of the measured ordering temperature for 8 of 17, and was mostly too high."}, "notes": ["These values belong to the calculated collinear order, which may well not be the real one, and another order would have others.", "The couplings are from the energies of collinear orders, with the relaxed crystal held. 24 runs were made, in cells of up to 30 atoms. The k-meshes have 144 to 320 points.", "The Curie–Weiss temperature is much rougher than an ordering temperature, and can have the wrong sign where couplings compete.", "A coupling's neighbours are the number of such pairs that an atom of its first site has, on average.", "With the same couplings, quantum spins S would have mean-field and Curie–Weiss temperatures (S + 1)/S times as large as these classical ones.", "The remaining notes are on the crystal's structure and ground state.", "r²SCAN can choose the wrong magnetic order, or give one to a crystal that really has none."], "caution": "Some of these results are doubtful; see the notes after them.", "structure": {"cell": {"a": 5.041, "b": 5.007, "c": 5.873, "alpha": 88.73, "beta": 72.63, "gamma": 79.23}, "sites": [["Li", "2i", 0.2676, 0.576, 0.4379], ["Li", "2i", 0.2852, 0.1307, 0.1728], ["Li", "2i", 0.3074, 0.14, 0.6804], ["Ru", "2i", 0.2349, 0.6326, 0.9357], ["O", "1a", 0, 0, 0], ["O", "2i", 0.0005, 0.5003, 0.2509], ["O", "2i", 0.467, 0.761, 0.6399], ["O", "2i", 0.4947, 0.7277, 0.1193]], "relaxed_in": "r²SCAN", "starting_structure": "a calculated one from the Open Quantum Materials Database"}, "values": {"curie_temperature_K": null, "mean_field_temperature_K": null, "curie_weiss_temperature_K": 559, "model_keeps_the_order": null, "magnon_bandwidth_meV": null, "mean_spins_with_what_they_induce_μB": {"Ru": 2.0}, "chief_couplings": [{"pair": "Ru–Ru", "distance_Å": 2.83, "neighbours": 1, "J_meV": 80.1}, {"pair": "Ru–Ru", "distance_Å": 3.94, "neighbours": 1, "J_meV": 61.8}, {"pair": "Ru–Ru", "distance_Å": 5.01, "neighbours": 2, "J_meV": 3.7}, {"pair": "Ru–Ru", "distance_Å": 5.12, "neighbours": 1, "J_meV": -4.7}]}, "ground_state": {"method": "r²SCAN", "program": "dft", "energy_above_hull_meV_per_atom": 23, "magnetic_order": "ferromagnetic", "kind_of_order_is_decided_in_this_method": false}, "notes_on_the_results": {"notes": ["They are fitted to E = −Σ J e·e over pairs of unit vectors, so a positive J favours parallel spins. There are 7 couplings, out to 5.1 Å, which take in those of longer bonds. Of the couplings, 3 are too small to tell from none, and taken as none. The fit misses the energies by 2.6 meV per spin, where those energies span 150 meV per spin. So large a misfit could hide weak couplings that matter, so the results are rough. In this method it is a metal, whose couplings can reach much further than these cells show, so the fit is rougher than an insulator's.", "All of one atom's couplings add up to: Ru +144 meV.", "Cooled in UppASD, the model ends in a spiral or canted state, 4.7 meV per spin below this order. That gain is 6.1% of the cooled state's energy. In that state the Ru–Ru pairs at 5.12 Å that are parallel in this order have a mean cosine of −1.00. The gain is under twice what the fit misses its own energies by, so it doesn't show which state is really lower.", "In a classical Monte Carlo (UppASD) the cooled state orders at 102 K, against 595 K in mean field. Since that state isn't the collinear order that was calculated, neither of its temperatures is given as a value. In one direction its order has next to no stiffness, since its layers or chains are hardly coupled or since couplings cancel, and a lone layer or chain of such spins never quite orders. So the Monte Carlo's figure is only an estimate: the temperature at which the order spreads across the finite sample that was simulated, or across one of its layers. Whether and where the real crystal orders would depend on its anisotropy and on quantum fluctuations, which are left out.", "The remaining notes are on the crystal's structure and ground state.", "The magnetic order is undecided, since the lowest states are too close to rank with confidence.", "Without a U, the gap in r²SCAN of a compound with moments on an open d shell can be several times too narrow.", "The ground state leaves out spin–orbit coupling, which is strong on Ru, and can change or remove the moments, and with them the order and any gap."]}, "run_times": {"this_property": ["r²SCAN single point, 24 runs (spin-polarised): from 13 s to 98 s (both of those: 30 atoms, 160 k-points) on 16 vCPUs, summing to 15 min.", "UppASD, classical Heisenberg Monte Carlo temperature scan with the model's ground state (2 spins and 5 couplings per cell, supercells of some thousands of spins): 27 s on 16 vCPUs (Intel Xeon).", "Together these used 4.2 vCPU-hours."]}}